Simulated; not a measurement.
{"film": "amorphous Sn–Zn oxide (Sn:Zn = 1:1)", "defect": "an oxygen vacancy", "series": "Oxygen vacancies in amorphous Sn–Zn oxide (Sn:Zn = 1:1), from site to site", "method": "Plane-wave PAW DFT in our DFT code, at the one k-point (¼, ¼, ¼) and at the film's own fixed lattice. r²SCAN found the structures, with the middle of a smooth cutoff at 330 eV in the searches and then at 540 eV. HSE06, DD-PBE0 and HISS are single points at those structures, at 510 eV. DD-PBE0 has 1/ε∞ = 0.263 of exact exchange, by the film's calculated ε∞, and HISS is a double range-separated hybrid. An even number of electrons was relaxed without spin, and then tested for a lower magnetic state in r²SCAN, but in the hybrids only at saddles with a narrow gap. \"HSE06, relaxed\" is no single point, but has each structure converged again in HSE06. At each charge DFT relaxed starting structures about the site, and for a full shell that stayed there a learned potential proposed more. The lowest form at the site was taken, which needn't be the lowest in the cell. Where hops were searched, it then settled, step by step, into any lower minimum that it reaches with its electrons kept, either over less than 0.2 eV or, if that minimum is no hop away, by a way no higher than its lowest hop. Values are for the settled form unless they say otherwise. A vacancy lies at that O site of the perfect film which is left over when all O are matched to those by the least movement, so it can move while trapped electrons stay on some of the same metals. An ionised one often settles at another site, and its main level then includes that move. Annealing, which wasn't done, would let an ionised one find lower sites and the glass close up further about it, and so raise its levels. Where no other start held two electrons, some moved metals or an O by 1 to 3 Å to make room for them, and how fast such a form arises is unknown. A formation energy has the Fermi level at the conduction edge, counts O from ½O₂ and H from ½H₂ at rest, and has Kumagai and Oba's correction for a charge's images. A level (q/q′) is the Fermi level at which those charges tie. Levels are counted from the same method's conduction edge in the perfect cell, with its atoms at rest, so a negative one is in the gap and a positive one in the band. That edge is at Γ, from a 2×2×2 mesh. Electrons that spread over more than a quarter of the atoms are the band's, and give no value. Atoms' shares and charges, lengths and harmonic wavenumbers are r²SCAN's. A free energy adds the ideal gas and three modes for each atom that comes or goes, and no other change in the film's vibrations or edges. To see whether the glass itself had relaxed, each full shell's form was undone, with any missing O put back in the best of up to 25 holes. A form one hop away wasn't, and may include such a gain. It's the end of one of the lowest few hops, and others may end lower. A metal counts as bonded to O and to H within 2.6 and 2.35 Å for Sn and 2.5 and 2.25 Å for Zn. A bond to O is broken or made if it passes that by 0.15 Å on both sides. Coordinates are in Å from the O, the vacant site, the H or the middle of two H.", "film's_making": "The film is modelled by 6 cubic and periodic cells of 155 atoms, with no surface and no hydrogen of their own. They're fully oxidised (Sn at +4, Zn at +2), so no cation dopes them, and they have no carriers. A learned potential cooled each from a melt, at 30 K/ps from 1,900 to 700 K, at no pressure. Its cations began mixed at random, and cells so small can't show whether they would separate. r²SCAN relaxed the cells to zero pressure, though a cube keeps a shear stress, mostly of 1 to 2 GPa, and aged them: it put a vacancy (neutral, and +2) or a proton at each O, or a hydride beside each metal atom, relaxed, undid that and relaxed again, and kept forms that were over 0.04 eV lower with no O–O or metal–metal bond. A wider search can still find lower ones. A sputtered or ALD film isn't made so, and its structure may differ.", "known_errors": "A random sample of defects was repeated, across some tens of amorphous oxides of In or Sn with various other cations. At the same structures, 34 r²SCAN levels differed in VASP by 0.03 eV, and 70 formation energies by 0.05 (root mean squares; 2 and 4% of the gap). From each method's conduction edge, 136 levels lay on average 0.53 eV higher in r²SCAN than in the RPA with G₀W₀'s edge, and 0.38 higher in HSE06 (20 and 14% of G₀W₀'s gap). DD-PBE0's and HISS's differed from the RPA's by 2 and 4% of it (root mean squares), though their gaps are 19 and 23% wider. None of those was a one-electron level, or that of a hydroxyl's own search. The following tests are of the same methods in amorphous In–Ga–Zn oxides, and not in this film. At 34 sites r²SCAN's search was repeated with twice the effort and another seed. Of their 60 forms, 49 kept their energy within 0.05 eV. Seven came out lower, by up to 0.4 eV (about 30% of r²SCAN's gap), and four higher, by up to 0.75. Forms in five compositions were relaxed again in cells eight times as large, in r²SCAN at the lower cutoff and with no new search. Some bare vacancies then gave their electrons to the band, and fell by 0.4 to 1.5 eV (30% of r²SCAN's gap or more), so the small cell can hold forms that a film wouldn't. They were all three neutral ones whose filled level lay within 0.3 eV of the conduction edge, three of 13 from there to 0.7, and seven of nine at +1 within 0.6, but none of 13 deeper forms. With electrons kept at the defect, 39 levels moved by 0.05 eV (root mean square; 4% of that gap), and 81 formation energies by 0.06, but 20 others, in which more than five atoms move over 0.5 Å, by 0.18 (15%). Where the ionised vacancy barely stays at its site, how far it settles depends on the search. ", "lab_check": "Nothing that this method gives for defects in this film has been checked against measurements. Against six measured amorphous oxides with Sn or Mg, HSE06's gaps were on average 31% too narrow, and HISS's and DD-PBE0's 12 and 15% off (root mean squares). What follows is of the same method in oxides of In, Ga and Zn alone. We found no measured thermodynamic level or formation energy of this defect in an amorphous film, so those and their trends with composition are unchecked. In crystalline ZnO, each method makes the vacancy deep, with no stable +1 charge, as is observed. Its filled level's depth there was 32% (1.0 eV) less than its absorption peak's energy in HSE06, which misses our bar of 0.8 eV, and 9 to 11% less in DD-PBE0 and HISS. With no bar set, 53 neutral vacancies' filled levels in amorphous InGaZnO₄ were compared with the mean optical depths of states in two sorts of transistor, which were put down to vacancies only by comparison with DFT. On average HSE06's were 17 and 31% too shallow, DD-PBE0's 36 and 13% too deep, and HISS's within 15%. HSE06's gap of amorphous InGaZnO₄ is 21% under measured ones, and DD-PBE0's and HISS's are 8 to 9% over.", "cell": {"atoms": "Sn31 Zn31 O93", "side_Å": 12.39, "film's_density_g/cm³": 6.2}, "site": "cell 6, site 63 (Sn2Zn), an O that was chosen at random, apart from its cell's others", "that_O_in_the_perfect_film": {"its_metals_(and_how_many_O_each_has)": "Sn at 1.98 Å (5 O), Sn at 2.04 Å (6 O), Zn at 2.12 Å (6 O)", "Bader_charge_e": -1.29, "electron's_potential_energy_over_the_mean_at_O_eV": -0.18, "atoms_within_3.5_Å_xyz": "O 0.00 0.00 0.00; Sn 0.47 1.50 1.20; Sn -0.19 -1.79 0.96; Zn -0.41 0.25 -2.07; O 1.47 -2.30 -0.17; O -2.10 -1.15 1.48; O 1.56 -0.42 -2.31; O 1.72 2.31 -0.23; Zn 2.60 0.77 -1.09; O -2.63 -0.40 -1.29; O -0.48 0.74 2.86; O 0.87 -1.48 2.67; O -0.91 2.89 1.02; O -0.30 2.22 -2.35; O -1.11 -3.08 -0.36; O -0.59 -1.77 -2.71; O 1.94 1.35 2.51"}, "cell's_gap_eV": {"r²SCAN": 1.15, "HSE06": 2.26, "DD-PBE0": 3.09, "HISS": 3.25, "HSE06, relaxed": 2.33}, "calculated_static_permittivity_in_the_correction": 13.5, "charges": [{"charge": "+2", "starting_structures": "30, of which 6 went to another place or bonding", "film's_change": {"furthest_move": "O by 1.03 Å", "move_over_0.5_Å": "1 O, 2 Sn and 2 Zn", "bonds_broken": "3 Sn–O", "bonds_made": "2 Sn–O and 1 Zn–O"}, "atoms_within_3.5_Å_xyz": "Sn -0.15 -2.25 0.95; O 1.43 -2.01 -0.27; Sn 0.83 1.81 1.60; O -1.90 -1.29 1.16; Zn -0.30 0.28 -2.64; O 1.66 2.32 -0.29; O 1.56 -0.36 -2.41; Zn 2.59 0.81 -1.10; O -0.85 2.73 1.04; O -2.73 -0.40 -1.30; O -0.05 0.68 3.06; O -0.60 -1.73 -2.59; O 2.50 0.89 1.77; O 0.92 -1.82 2.55; O -0.31 2.23 -2.40", "formation_energy_eV": {"r²SCAN": 3.8, "HSE06": 4.05, "DD-PBE0": 4.81, "HISS": 5.29, "HSE06, relaxed": 4.16}, "of_which_the_images'_correction_in_r²SCAN_eV": 0.41, "a_lower_form_one_hop_away": {"hop": "the vacancy moves", "barrier_in_r²SCAN_eV": 0.44, "formation_energy_eV": {"r²SCAN": 1.96, "HSE06": 2.22, "DD-PBE0": 2.98, "HISS": 3.43}}}, {"charge": "+1", "starting_structures": "3, of which 1 gave electrons to the conduction band", "trapped_electrons": {"of_the_highest_filled_level": "Sn with 4 O has 25% (and gains 0.61 e)"}, "film's_change": {"furthest_move": "Zn by 0.55 Å", "move_over_0.5_Å": "1 Zn", "bonds_made": "1 Zn–O"}, "trapped_electrons'_Kohn–Sham_level_eV": {"r²SCAN": -1.25, "HSE06": -1.97, "DD-PBE0": -2.75, "HISS": -2.72, "HSE06, relaxed": -1.89}, "formation_energy_eV": {"r²SCAN": 3.85, "HSE06": 3.95, "DD-PBE0": 4.35, "HISS": 4.76, "HSE06, relaxed": 3.98}, "of_which_the_images'_correction_in_r²SCAN_eV": 0.11}, {"charge": "0", "starting_structures": "36", "trapped_electrons": {"in_a_bond_or_lone_pair_whose_level_is_mixed_with_r²SCAN's_highest_valence_state,_or_lies_under_it": "Sn with 4 O (and gains 0.86 e), Sn with 5 O (and gains 0.35 e)", "closest_of_those_metals": "Sn–Sn at 2.96 Å, against 3.37 in the perfect film"}, "film's_change": {"furthest_move": "Zn by 0.56 Å", "move_over_0.5_Å": "1 Zn", "bonds_made": "1 Zn–O"}, "atoms_within_3.5_Å_xyz": "Sn 0.40 1.17 1.07; Sn -0.17 -1.73 0.98; O 1.48 -2.17 -0.19; Zn -0.35 0.25 -2.63; O -2.09 -1.15 1.45; O 1.53 -0.38 -2.31; O 1.69 2.29 -0.25; O -2.62 -0.38 -1.26; Zn 2.65 0.81 -1.11; O -0.53 0.70 2.95; O -0.85 2.76 1.08; O -1.04 -3.03 -0.39; O 0.90 -1.50 2.75; O -0.30 2.22 -2.41; O -0.59 -1.78 -2.81; O 1.86 1.40 2.51", "trapped_electrons'_Kohn–Sham_level_eV": {"HSE06": -1.87, "DD-PBE0": -2.65, "HISS": -2.54, "HSE06, relaxed": -1.9}, "formation_energy_eV": {"r²SCAN": 3.01, "HSE06": 2.84, "DD-PBE0": 2.88, "HISS": 3.24, "HSE06, relaxed": 2.84}}], "level_(+2/0)_from_the_conduction_edge_eV": {"r²SCAN": -0.39, "HSE06": -0.6, "DD-PBE0": -0.96, "HISS": -1.02, "HSE06, relaxed": -0.66}, "that_level_with_the_lower_forms_one_hop_away_eV": {"r²SCAN": 0.52, "HSE06": 0.31, "DD-PBE0": -0.05, "HISS": -0.1}, "stable_charge_at_the_conduction_edge,_before_any_hop": {"r²SCAN": "0", "HSE06": "0", "DD-PBE0": "0", "HISS": "0", "HSE06, relaxed": "0"}, "those_methods_agree_on_it": true, "levels_with_every_charge_at_the_chosen_site_eV": {"(+2/+1)": {"r²SCAN": 0.05, "HSE06": -0.1, "DD-PBE0": -0.46, "HISS": -0.53, "HSE06, relaxed": -0.18}, "(+1/0)": {"r²SCAN": -0.84, "HSE06": -1.11, "DD-PBE0": -1.47, "HISS": -1.51, "HSE06, relaxed": -1.14}}, "correlation_energy_U_there,_the_second_electron's_level_less_the_first's_eV": {"r²SCAN": -0.89, "HSE06": -1.01, "DD-PBE0": -1.01, "HISS": -0.98, "HSE06, relaxed": -0.96}, "repeats": [{"method": "Exact exchange with RPA correlation in our DFT code, on r²SCAN's orbitals, with a screening cutoff of 200 eV and at the same k-point and structures. The program warns of so coarse a mesh, but in one InGaZnO₄ cell a 2×2×2 one moved a level and two barriers by under 0.01 eV (about 1% of a barrier). The gap and the edge are G₀W₀'s, on r²SCAN, with a 2×2×2 mesh and a screening cutoff of 100 eV, and the images' correction is r²SCAN's.", "cell's_gap_eV": 2.6, "level_(+2/0)_from_the_conduction_edge_eV": -0.98}], "notes": ["In r²SCAN and HSE06, the other charge is the stable one after that hop."], "note_on_the_runs": "A run of rough relaxations has up to four, with the time of all and the steps of the longest.", "run_times": ["rough r²SCAN relaxations of a search, in our DFT code, 30 runs (154 to 155 atoms): 98 to 991 s each on 4 vCPUs (AMD EPYC, Intel Xeon).", "relaxations with a learned potential, and not DFT, 2 runs (154 atoms): 5 to 6 s each on one shared H100.", "r²SCAN relaxation and single point, in our DFT code, 4 runs (154 to 155 atoms): 174 to 864 s each on 8 vCPUs (AMD EPYC, Intel Xeon).", "single points in HSE06, DD-PBE0, HISS, with the search for lower states, in our DFT code, 4 runs (154 to 155 atoms): 37 to 166 s each on one H100.", "HSE06 relaxation and single point, in our DFT code, 4 runs (154 to 155 atoms): 23 to 57 s each on one H100.", "the molecule O₂ in each method, in our DFT code (2 atoms): 215 s on 8 vCPUs (AMD EPYC).", "r²SCAN force constants by finite differences, in our DFT code (155 atoms): 608 s on 8 vCPUs (Intel Xeon).", "single point with r²SCAN, then GW, in our DFT code (155 atoms): 40 s on one H100.", "single point with r²SCAN, then the RPA, in our DFT code, 2 runs (154 atoms): 73 to 74 s each on one H100.", "single points in r²SCAN, HSE06, DD-PBE0, HISS, with the search for lower states, in our DFT code (155 atoms): 110 s on one H100.", "single points in HSE06, with the search for lower states, in our DFT code (155 atoms): 39 s on one H100."]}